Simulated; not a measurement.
{"formula": "Li2SrOs2O7", "space_group": "I4/mmm", "property": "effective masses", "method": {"name": "r²SCAN without spin–orbit coupling or phonons, as the bare bands' conductivity masses, averaged over each edge's carriers at 300 K", "program": "The DFT code and BoltzTraP2 26.3.1", "known_error": "We have no test on magnets, whose masses depend strongly on the functional."}, "notes": ["A carrier's mass is the harmonic mean over directions.", "The distance to the next band is the least at one k-point, among the states within 0.1 eV of the edge.", "Spin–orbit coupling on its heavy atoms can change the masses markedly.", "The moments are held in their order, which a real crystal may have lost at 300 K. Another order, even of nearly the same energy, can halve or double a heavy mass.", "Values are capped at 50 mₑ. A heavier mass is only rough, and the interpolation's noise can make it far too light.", "The remaining notes are on the crystal's structure and ground state.", "With spin–orbit coupling a gap in r²SCAN is usually too narrow, so it needn't be nearer the real one than the gap without.", "The magnetic orders were compared without spin–orbit coupling, which is strong on Os, and can change which is lowest.", "r²SCAN can choose the wrong magnetic order, or give one to a crystal that really has none."], "caution": "Some of these results are doubtful; see the notes after them.", "structure": {"cell": {"a": 3.859, "c": 17.935}, "sites": [["Li", "4d", 0, 0.5, 0.25], ["Sr", "2a", 0, 0, 0], ["Os", "4e", 0, 0, 0.3856], ["O", "2b", 0, 0, 0.5], ["O", "4e", 0, 0, 0.281], ["O", "8g", 0, 0.5, 0.108]], "relaxed_in": "r²SCAN", "starting_structure": "a calculated one, made by putting other elements into a structure from the Materials Project or the Crystallography Open Database and relaxing it with the learned potential PET-OMat"}, "values": {"electron_mass_mₑ": 0.85, "electron_masses_by_direction_mₑ": {"in the ab plane": 0.57, "along c": "over 50"}, "electron_density_of_states_mass_mₑ": 4.5, "effective_density_of_conduction_states_at_300_K_per_cm3": 2.4e+20, "distance_to_the_next_conduction_band_of_its_spin_eV": 0.0, "hole_mass_mₑ": 1.5, "hole_masses_by_direction_mₑ": {"in the ab plane": 0.98, "along c": "over 50"}, "hole_density_of_states_mass_mₑ": 4.6, "effective_density_of_valence_states_at_300_K_per_cm3": 2.5e+20, "distance_to_the_next_valence_band_of_its_spin_eV": 0.0}, "ground_state": {"method": "r²SCAN", "program": "dft", "energy_above_hull_meV_per_atom": 32, "magnetic_order": "antiferromagnetic"}, "notes_on_the_results": {"notes": ["Electrons: 0.57 mₑ in the ab plane and 310 along c, with a harmonic mean of 0.85. Their density-of-states mass, with all bands and valleys, is 4.51 mₑ. At the edge's own wavevector, the next band of its spin lies 0.02 eV higher. Among the states within 0.1 eV of the edge, that vertical distance falls to zero.", "Holes: 0.98 mₑ in the ab plane and 51 along c, with a harmonic mean of 1.46. Their density-of-states mass, with all bands and valleys, is 4.58 mₑ. Two bands of one spin meet at the edge, to within 5 meV.", "The gap of these bands, 0.76 eV, is well under HSE06's, 2.03, so their edges may be other states than the real ones, or have other shapes.", "The magnetic cell is twice as large as the crystal's primitive cell. That folds the bands, so the next band can be the same one, brought from another wavevector.", "The remaining notes are on the crystal's structure and ground state.", "Without a U, the gap in r²SCAN of a compound with moments on an open d shell can be several times too narrow."]}, "run_times": {"this_property": ["r²SCAN single point with band energies, 7 runs (24 atoms, 189 k-points, spin-polarised): from 16 s (bands at 50 k-points) to 73 s (bands at 249 k-points) on 16 vCPUs, summing to 5.4 min.", "BoltzTraP2, band interpolation and Boltzmann transport (24 atoms, 20 bands, 738 irreducible k-points): 29 s on 4 vCPUs (AMD EPYC).", "Together these used 88 vCPU-minutes."]}}